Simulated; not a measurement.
{"formula": "SrCaNi2As2", "space_group": "P-3m1", "property": "relaxed structure and formation energy", "method": {"name": "r²SCAN", "program": "dft", "known_error": "On magnetic metals in our tests, it missed measured formation enthalpies by 0.08 eV per atom and volumes by 2% on average. Its competing phases and elements may have used any of our builds. Put on one zero, their energies agreed within 0.13 meV per atom in nine of ten, but about one magnetic run in fifty ended in another state."}, "notes": ["A learned potential took the relaxation's first steps, and DFT finished it. No distortion of lower symmetry was looked for, except any that an order of spins or orbitals brings, so the crystal may be unstable against one.", "The hull is built from a list of measured and predicted phases of these elements, in the same method. Most of those were relaxed by a learned potential and then loosely by DFT, which in a few left the potential's cell as it was.", "In our tests the cohesive energies of 22 transition metals missed by 0.4 eV per atom on average, and a compound carries its elements' errors in proportion.", "The states at the Fermi level are averaged over about 0.1 eV.", "Our list of phases has no other structure of this formula, so none was compared."], "caution": "Some of these results are doubtful; see the notes after them.", "values": {"formation_energy_eV_per_atom": -0.89, "energy_above_hull_meV_per_atom": 11, "cohesive_energy_eV_per_atom": 4.04, "band_gap_eV": 0.0, "states_at_fermi_level_per_eV_per_atom": 0.67, "unenhanced_sommerfeld_coefficient_mJ_per_K2_per_mol_of_atoms": 1.58, "density_g_per_cm3": 5.36, "volume_Å3_per_atom": 20.39, "magnetic_order": "ferromagnetic", "kind_of_order_is_decided_in_this_method": false, "net_moment_μB_per_formula_unit": 0.4, "dimensions_of_bonding": 3, "is_polar": false, "nearest_neighbours_Å": {"Ni–As": 2.32, "Ca–As": 3.12, "Sr–Ni": 3.25}, "neighbours": {"Sr": "6 Ni at 3.25 Å and 6 As at 3.25 Å [SrAs₆ octahedron, angles 76 to 104°]", "Ca": "6 As at 3.12 Å and 6 Ni at 3.12 Å [CaAs₆ octahedron, angles 80 to 100°]", "Ni": "3 As at 2.32 Å, 3 Ca at 3.12 Å and 3 Sr at 3.25 Å [NiAs₃ trigonal plane]", "As": "3 Ni at 2.32 Å, 3 Ca at 3.12 Å and 3 Sr at 3.25 Å [AsNi₃Ca₃Sr₃ tricapped trigonal prism]"}, "lowest_mixture_of_other_formulas": [{"formula": "SrCa2As2", "space_group": "P-3m1", "share_of_atoms": 0.417, "formation_energy_eV_per_atom": -1.401, "structure_is_by_analogy": true}, {"formula": "SrNi5As3", "space_group": "Cmcm", "share_of_atoms": 0.417, "formation_energy_eV_per_atom": -0.551, "structure_is_from": "the Materials Project"}, {"formula": "Ni", "share_of_atoms": 0.102}, {"formula": "Sr4As3", "space_group": "Pbam", "share_of_atoms": 0.065, "formation_energy_eV_per_atom": -1.353, "structure_is_from": "the Materials Project"}], "energy_above_that_mixture_meV_per_atom": 11}, "structure": {"cell": {"a": 4.022, "c": 8.73}, "sites": [["Sr", "1a", 0, 0, 0], ["Ca", "1b", 0, 0, 0.5], ["Ni", "2d", "1/3", "2/3", 0.261], ["As", "2d", "1/3", "2/3", 0.7388]], "relaxed_in": "r²SCAN", "before_relaxation": {"source": "a calculated one from the Alexandria database", "space_group": "P-3m1", "cell": {"a": 4.05, "c": 8.814}, "sites": [["Sr", "1a", 0, 0, 0], ["Ca", "1b", 0, 0, 0.5], ["Ni", "2d", "1/3", "2/3", 0.2614], ["As", "2d", "1/3", "2/3", 0.7394]]}}, "notes_on_the_results": {"notes": ["Through its 6 As, Sr shares faces with 2 Ca, edges with 6 Sr and 6 Ni, and corners with 12 Ca and 6 Ni. Through its 6 As, Ca shares faces with 2 Sr, edges with 6 Ca and 6 Ni, and corners with 12 Sr and 6 Ni. Through its 3 As, Ni shares edges with 3 Sr and 3 Ca, and corners with 3 Sr, 3 Ca and 6 Ni (Ni–As–Ni 120°).", "The formation energy is relative to fcc Sr (ferromagnetic in r²SCAN, unlike the real metal; the moments lower that metal by about 8 meV per Sr atom), fcc Ca, ferromagnetic fcc Ni and black As (not its usual form).", "The relaxed crystal is itself among the listed phases, one from Alexandria.", "The magnetic order is undecided, since the lowest states are too close to rank with confidence. DFT often gives a metal weak moments that the real one lacks, so this one's may not be real."]}, "run_times": {"relaxation_and_ground_state": ["The learned potential PET-OMat, first guess at the structure, which DFT may not use (6 atoms): 10 s on 4 vCPUs (Intel Xeon).", "r²SCAN single point, 9 runs: from 8 s (6 atoms, 300 k-points, light settings) to 29 s (6 atoms, 882 k-points, spin-polarised) on 4 vCPUs (AMD EPYC), summing to 2.4 min.", "r²SCAN single point, 6 runs (spin-polarised): from 10 s (12 atoms, 200 k-points, light settings) to 37 s (24 atoms, 144 k-points, light settings) on 16 vCPUs (AMD EPYC), summing to 99 s.", "r²SCAN relaxation, 3 runs (spin-polarised, 5 steps): from 12 s (6 atoms, 405 k-points) to 23 s (12 atoms, 441 k-points) on 16 vCPUs (AMD EPYC), summing to 54 s.", "r²SCAN single point with band energies (6 atoms, 882 k-points, bands at 202 k-points, spin-polarised): 16 s on 16 vCPUs (AMD EPYC).", "Together these used 55 vCPU-minutes."]}}